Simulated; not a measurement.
{"formula": "C26H24CoF2N8O10", "space_group": "P-1", "property": "relaxed structure and formation energy", "method": {"name": "r²SCAN+rVV10", "program": "dft", "known_error": "On molecular and organic crystals with hydrogen in our tests, none with a Hubbard U, it put 14 formation energies 0.1 eV per atom below their measured enthalpies, and made volumes 5% too small, on average. Its competing phases and elements may have used any of our builds. Put on one zero, their energies agreed within 0.13 meV per atom in nine of ten, but about one magnetic run in fifty ended in another state."}, "notes": ["The hull is built from a list of measured and predicted phases of these elements, in the same method. Most of those were relaxed by a learned potential and then loosely by DFT, which in a few left the potential's cell as it was.", "In our tests the cohesive energies of 22 transition metals missed by 0.4 eV per atom on average, and a compound carries its elements' errors in proportion.", "The formation energy leaves out zero-point energy, which matters with so much hydrogen, and in our tests those of compounds rich in N–H bonds lay 0.06 to 0.19 eV per atom below their measured enthalpies.", "The cohesive energy is relative to free atoms, and not to free molecules.", "An organic compound can lie far above the hull and still keep, since its bonds change only over high barriers.", "The groups are judged by their atoms' distances, and leave out bonds to metals.", "A label such as C1 counts that element's sites, in the structure's order.", "Our list of phases has no other structure of this formula, so none was compared.", "Without a U, the gap in r²SCAN+rVV10 of a compound with moments on an open d shell can be several times too narrow.", "r²SCAN+rVV10 can choose the wrong magnetic order, or give one to a crystal that really has none."], "caution": "Some of these results are doubtful; see the notes after them.", "values": {"formation_energy_eV_per_atom": -0.421, "energy_above_hull_meV_per_atom": 197, "cohesive_energy_eV_per_atom": 5.07, "band_gap_eV": 1.76, "gap_is_direct": true, "least_direct_gap_eV": 1.76, "density_g_per_cm3": 1.79, "volume_Å3_per_atom": 9.23, "magnetic_order": "ferromagnetic", "kind_of_order_is_decided_in_this_method": false, "net_moment_μB_per_formula_unit": 3.0, "covalent_groups_of_non_metals_per_formula_unit": {"C7H6N2": 2, "C6H4FN2O4": 2, "H2O": 2}, "dimensions_of_bonding": 0, "is_polar": false, "nearest_neighbours_Å": {"O–H": 0.97, "N–H": 1.02, "C–H": 1.08, "C–O": 1.22, "C–N": 1.32, "C–F": 1.35, "Co–O": 2.06}, "neighbours": {"Co": "4 O (2 at 2.06 and 2 at 2.16 Å) and 2 N at 2.09 Å [CoO₄N₂ octahedron, angles 86 to 94°]", "C1": "1 H at 1.08 Å and 2 N at 1.32 and 1.35 Å (N–C–N 113°)", "C2 and C6": "1 N at 1.38 to 1.39 Å and 2 C at 1.39 to 1.41 Å", "C3": "1 O at 1.24 Å, 1 N at 1.38 Å and 1 C at 1.43 Å", "C4": "1 O at 1.22 Å and 2 N at 1.38 Å", "C5, C8, C10 and C11": "1 H at 1.08 Å and 2 C at 1.39 to 1.40 Å (C–C–C 116 to 122°)", "C7": "1 F at 1.35 Å and 2 C at 1.35 and 1.43 Å", "C9": "2 O at 1.25 Å (128° apart) and 1 C at 1.53 Å", "C12": "1 H at 1.09 Å, 1 C at 1.35 Å and 1 N at 1.36 Å (C–C–N 121°)", "C13": "2 H at 1.09 Å (108° apart), 1 N at 1.46 Å and 1 C at 1.53 Å (N–C–C 115°)", "O1, O3 and O5": "1 C at 1.22 to 1.25 Å", "O2": "1 C at 1.25 Å and 1 Co at 2.06 Å (C–O–Co 141°)", "O4": "2 H at 0.97 and 0.99 Å (109° apart) and 1 Co at 2.16 Å", "N1": "2 C at 1.32 and 1.39 Å (106° apart) and 1 Co at 2.09 Å", "N2 and N3": "1 H at 1.02 to 1.03 Å and 2 C at 1.35 to 1.38 Å (C–N–C 107 to 127°)", "N4": "3 C (1 at 1.36, 1 at 1.38 and 1 at 1.46 Å)", "H1, H4, H6, H7, H9, H10, H11 and H12": "1 C at 1.08 to 1.09 Å", "H2 and H3": "1 N at 1.02 to 1.03 Å, facing 1 O at 1.87 to 1.92 Å (N–H···O 153 to 175°)", "H5": "1 O at 0.97 Å, facing 1 O at 1.88 Å (O–H···O 171°)", "H8": "1 O at 0.99 Å, facing 1 O at 1.73 Å (O–H···O 172°)", "F": "1 C at 1.35 Å"}, "lowest_mixture_of_other_formulas": [{"formula": "C", "share_of_atoms": 0.312}, {"formula": "NH4CH2O2N", "space_group": "Ibam", "share_of_atoms": 0.252, "formation_energy_eV_per_atom": -0.731, "structure_is_from": "the Materials Project"}, {"formula": "NH4HCO3", "space_group": "Pccn", "share_of_atoms": 0.176, "formation_energy_eV_per_atom": -0.965, "structure_is_from": "the Materials Project"}, {"formula": "NH4F", "space_group": "P-43m", "share_of_atoms": 0.169, "formation_energy_eV_per_atom": -0.962, "structure_is_from": "our own calculations"}, {"formula": "CoCO3", "space_group": "R-3c", "share_of_atoms": 0.07, "formation_energy_eV_per_atom": -1.426, "structure_is_from": "the Materials Project"}, {"formula": "N2", "space_group": "P4_2/mnm", "share_of_atoms": 0.021, "formation_energy_eV_per_atom": -0.047, "structure_is_from": "the Materials Project"}], "energy_above_that_mixture_meV_per_atom": 197}, "structure": {"cell": {"a": 7.234, "b": 8.212, "c": 11.84, "alpha": 88.12, "beta": 87.14, "gamma": 68.9}, "sites": [["Co", "1a", 0, 0, 0], ["C", "2i", 0.0926, 0.0507, 0.2381], ["C", "2i", 0.1717, 0.773, 0.2204], ["C", "2i", 0.1812, 0.2621, 0.5722], ["C", "2i", 0.2153, 0.424, 0.7368], ["C", "2i", 0.2139, 0.6035, 0.1829], ["C", "2i", 0.2134, 0.8017, 0.3316], ["C", "2i", 0.2961, 0.107, 0.6315], ["C", "2i", 0.3001, 0.4676, 0.2582], ["C", "2i", 0.3041, 0.1925, 0.9946], ["C", "2i", 0.2983, 0.6656, 0.4077], ["C", "2i", 0.3419, 0.4981, 0.3684], ["C", "2i", 0.3619, 0.1119, 0.7353], ["C", "2i", 0.403, 0.2648, 0.8985], ["O", "2i", 0.1145, 0.266, 0.4773], ["O", "2i", 0.1438, 0.1745, 0.9758], ["O", "2i", 0.1786, 0.5652, 0.7813], ["O", "2i", 0.2555, 0.7869, 0.9368], ["O", "2i", 0.3961, 0.1591, 0.0847], ["N", "2i", 0.0972, 0.9327, 0.164], ["N", "2i", 0.1514, 0.4122, 0.6306], ["N", "2i", 0.158, 0.9802, 0.3396], ["N", "2i", 0.3235, 0.2671, 0.7873], ["H", "2i", 0.0432, 0.1894, 0.2217], ["H", "2i", 0.063, 0.5278, 0.5943], ["H", "2i", 0.1629, 0.0539, 0.4065], ["H", "2i", 0.1802, 0.5813, 0.098], ["H", "2i", 0.2433, 0.708, 0.8808], ["H", "2i", 0.3337, 0.3349, 0.2313], ["H", "2i", 0.324, 0.6894, 0.4938], ["H", "2i", 0.3837, 0.803, 0.9224], ["H", "2i", 0.3904, 0.3973, 0.9174], ["H", "2i", 0.4068, 0.3875, 0.4242], ["H", "2i", 0.4498, -0.0038, 0.782], ["H", "2i", 0.4405, 0.8162, 0.1058], ["F", "2i", 0.3357, 0.9544, 0.5791]], "relaxed_in": "r²SCAN+rVV10", "before_relaxation": {"source": "a measured one from the Crystallography Open Database", "space_group": "P-1", "cell": {"a": 7.368, "b": 8.368, "c": 12.07, "alpha": 88.59, "beta": 88.38, "gamma": 69.92}, "sites": [["Co", "1a", 0, 0, 0], ["C", "2i", 0.1001, 0.0514, 0.237], ["C", "2i", 0.1755, 0.7803, 0.2197], ["C", "2i", 0.1777, 0.2664, 0.5764], ["C", "2i", 0.2083, 0.4274, 0.7405], ["C", "2i", 0.2142, 0.6138, 0.1839], ["C", "2i", 0.2199, 0.8088, 0.3294], ["C", "2i", 0.2876, 0.1171, 0.6379], ["C", "2i", 0.2999, 0.4816, 0.2573], ["C", "2i", 0.302, 0.1951, 0.9956], ["C", "2i", 0.3028, 0.6756, 0.4039], ["C", "2i", 0.3427, 0.5136, 0.3657], ["C", "2i", 0.3496, 0.1241, 0.7401], ["C", "2i", 0.3892, 0.2768, 0.9031], ["O", "2i", 0.1154, 0.269, 0.4815], ["O", "2i", 0.148, 0.1701, 0.9756], ["O", "2i", 0.172, 0.5663, 0.7828], ["O", "2i", 0.247, 0.7951, 0.9344], ["O", "2i", 0.397, 0.1617, 0.0829], ["N", "2i", 0.1012, 0.9359, 0.164], ["N", "2i", 0.1481, 0.413, 0.6346], ["N", "2i", 0.1665, 0.9837, 0.3369], ["N", "2i", 0.3113, 0.2765, 0.7917], ["H", "2i", 0.0579, 0.1676, 0.2211], ["H", "2i", 0.0848, 0.5068, 0.6012], ["H", "2i", 0.1741, 0.0391, 0.3946], ["H", "2i", 0.1833, 0.5927, 0.1128], ["H", "2i", 0.2396, 0.7196, 0.8948], ["H", "2i", 0.3297, 0.3699, 0.2347], ["H", "2i", 0.3299, 0.6953, 0.4761], ["H", "2i", 0.3458, 0.8187, 0.9263], ["H", "2i", 0.3681, 0.3936, 0.9227], ["H", "2i", 0.3999, 0.4218, 0.4131], ["H", "2i", 0.4199, 0.0238, 0.7767], ["H", "2i", 0.4723, 0.7827, 0.1003], ["F", "2i", 0.3262, 0.9662, 0.586]]}}, "measured": ["Measured at 298 K: a = 7.368 Å, b = 8.368 Å, c = 12.070 Å, α = 88.59°, β = 88.38° and γ = 69.92° (Acta Crystallographica E, 2005; COD 2205810). The relaxed volume is 6.2% smaller. In the measured cell, the relaxed fractional coordinates put every atom but H within 0.14 Å of its measured place, and every H within 0.31 Å. A measured place of H is often rough, above all where it was found with X-rays, which hardly see H and put it too near the atom that it is bonded to."], "notes_on_the_results": {"notes": ["DFT reaches this structure both by itself and after a learned potential has taken the relaxation's first steps. No distortion of lower symmetry was looked for, except any that an order of spins or orbitals brings, so the crystal may be unstable against one.", "Its volume ends 6% smaller than in the measured structure from which it began. The calculation leaves out thermal and zero-point expansion.", "The strongest bonds, judged by their lengths, form separate CoC₂₆O₁₀N₈H₂₄F₂ groups, and the shortest contact between those is O–H at 1.73 Å. Between atoms other than H it is O–O at 2.71 Å.", "The formation energy is relative to ferromagnetic fcc Co (lower in r²SCAN+rVV10 than its usual form), graphite, O₂ molecules, N₂ molecules, H₂ molecules and F₂ molecules.", "The NH₄F in the mixture lies 11 meV per atom below a measured form, which is in space group P6_3mc (COD 2107259).", "The magnetic order is undecided, since the lowest states are too close to rank with confidence. The spins lie 7.2 Å or more apart and hardly couple, so they would be paramagnetic at all but the lowest temperatures.", "The band gap is direct, at the zone-boundary point k = (0.5, 0.5, 0). Both edges of the gap belong to the minority spin. The valence bands are as high at the zone-boundary point k = (0.5, 0, 0), to within 0.01 eV. Here k is in the reciprocal axes of the conventional cell."]}, "run_times": {"relaxation_and_ground_state": ["The learned potential PET-OMat, first guess at the structure, which DFT may not use (71 atoms): 51 s on 4 vCPUs (AMD EPYC).", "r²SCAN+rVV10 single point, 19 runs: from 6 s (71 atoms, 12 k-points, light settings) to 1.9 min (71 atoms, 80 k-points, spin-polarised) on 16 vCPUs, summing to 8.4 min.", "r²SCAN+rVV10 relaxation, 8 runs (spin-polarised): from 43 s (71 atoms, 18 k-points, 2 steps) to 2.8 min (71 atoms, 18 k-points, 17 steps) on 16 vCPUs, summing to 14 min.", "r²SCAN+rVV10 single point with band energies, 2 runs (71 atoms, 80 k-points, spin-polarised): 1.8 min (bands at 97 k-points) and 3.0 min (bands at 45 k-points) on 16 vCPUs (AMD EPYC).", "Together these used 7.4 vCPU-hours."]}}